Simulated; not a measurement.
{"material": "amorphous InGaZnO₄", "defect": "Nb in place of Zn", "method": "These results are calculated by density functional theory, in the hybrid HSE06 unless a key names another functional. The film is modelled by 6 periodic cells, with no surface, which were chosen from 8 for a low energy and a wide gap. First the learned potential PET-MAD-S 1.6 quenched them from the melt at about 60 K/ps, with springs to keep hot anions from pairing. r²SCAN then aged each by keeping whichever of over 100 local disturbances lowered it, and r²SCAN+rVV10 relaxed it to zero stress. Plain r²SCAN then relaxed its atoms once more. Each site is a random Zn atom of a cell. The film only relaxes about the defect, and isn't melted or annealed with it, so an impurity that was there during growth may be bonded otherwise. Our plane-wave PAW DFT code relaxed each charge at fixed volume and spin, first in r²SCAN (500 eV) from distorted starts and from the neighbouring charges' structures, and then in HSE06 (450 eV) from the best of those, at the k-point (¼, ¼, ¼), with Γ too for the band edges. Spin–orbit coupling and zero-point motion are left out. Charged cells have Kumagai and Oba's correction, and vertical levels that of Gake et al., both in our own code, with the film's dielectric constants from perturbation theory in r²SCAN, at Γ in one to three of its cells. A carrier that is trapped away from the defect gets a point charge of its own, even in a neutral cell. Where such a neutral has one pair and no spin, the defect's point charge is shifted by the dipole of the ions' moves. With a distant carrier the correction is rough, and can be off by more than the error stated below.", "known_error": "In our tests, mostly on vacancies, H and main-group guests in oxides and nitrides, a site's thermodynamic level in HSE06 moved by 0.05 eV in VASP at the same structures (root mean square), by 0.2 in a cell four times as large, and by 0.2 with 60% more starts, which moved a mean of six sites by 0.1. Most hardly moved, and a few by 1 eV or more. Those starts moved HSE06's vertical levels by 0.4 eV, and formation energies in both HSE06 and r²SCAN by 0.2, apart from two sites in Si₃N₄. Where we compared them, HSE06's gaps of such cells lay from about 1.5 eV under measured ones (SiO₂ and AlN) to about 1 over (Nb₂O₅), so whether a level near an edge is in a real film's gap isn't settled.", "check_against_measurements": "In HSE06, eleven vertical levels in amorphous oxides were 0.9 eV from measured absorption, photoemission and detrapping energies (root mean square), which misses our bar of 0.6, though an absorption also has the attraction that these leave out. The error in a change was 1.2 eV, against 2.1 for predicting none. HSE06's thermodynamic levels in two silicate glasses failed against redox potentials in melts: under 80% of pairs were in order, and changes were worse than predicting none. A melt compensates each charge and these cells don't, and the errors follow the defect's charge, by about 1 eV for each unit.", "definitions": "A level is the Fermi level at which two relaxed charges are equal in energy, whatever barrier lies between them. A vertical level keeps the atoms of its first charge, and has no attraction between electron and hole. Each method's edges are its own highest filled and lowest empty levels of the same cell with nothing added. They can be tail states, and they and the film's own traps can lie on the miscoordinated atoms that a fast quench leaves. U is the level at which a charge gains an electron less that at which it loses one. It is given only at sites where every carrier is on or beside the defect, and the spin on the Nb changes in both steps with no bond between anions made or broken, so its mean needn't be the difference of the mean levels. A carrier counts as spread if under about half of it lies in a sphere of 15 atoms' volume. So small a cell can't hold a shallow, hydrogen-like state. A state with no unpaired electron is spin-restricted. Each method has its own state of each charge, which is the lowest that it found before any correction, except that one with a spread carrier has to be 0.7 eV lower to count, and one with a carrier trapped elsewhere 0.5 eV. Charges that weren't tried can be lower, as the film itself can trap further carriers. A bond is any contact within 0.45 Å of the covalent radii's sum that no third atom bridges at over 80°. But two cations, or two anions, that have two N or O neighbours in common count as bonded only if they share a filled orbital near the gap. Formation energies have the Fermi level at the method's own valence edge, and exchange atoms with bcc Nb and hcp Zn. They leave out what the glass itself gained, where undoing the defect shows a gain. If the Nb held all the change, its formal valence would be the charge plus 2.", "charges_tried": ["+3", "+2", "+1", "0"], "sites": 6, "levels": [{"charges": "+3/+2", "above_valence_edge_in_hse06_ev": {"mean": 3.15, "standard_deviation": 0.29, "sites": 2}, "below_conduction_edge_in_hse06_ev": {"mean": -0.37, "standard_deviation": 0.28, "sites": 2}, "above_valence_edge_by_site_in_hse06_ev": [2.94, null, null, 3.36, null, null], "above_valence_edge_where_all_carriers_are_on_or_beside_the_defect_in_hse06_ev": {"mean": 3.36, "sites": 1}, "above_valence_edge_in_r2scan_ev": {"mean": 2.52, "sites": 1}, "notes_on_hse06": ["At 4 of the 6 sites there is no value, as a carrier is spread over the cell at charge +2.", "At 2 of the 6 sites it lies above the conduction edge, so charge +2 is at best metastable.", "At 1 of the 6 sites a carrier lies mainly on the film's atoms beyond the defect's first neighbours at charge +2, in a trap that the film has anyway or that the defect made."]}, {"charges": "+2/+1", "above_valence_edge_in_hse06_ev": {"mean": 2.44, "standard_deviation": 0.52, "sites": 2}, "below_conduction_edge_in_hse06_ev": {"mean": 0.34, "standard_deviation": 0.53, "sites": 2}, "above_valence_edge_by_site_in_hse06_ev": [2.8, null, null, 2.07, null, null], "above_valence_edge_in_r2scan_ev": {"mean": 1.14, "sites": 1}, "notes_on_hse06": ["At 3 of the 6 sites there is no value, as a carrier is spread over the cell at charge +2 and +1.", "At 1 of the 6 sites it lies above the conduction edge, so charge +1 is at best metastable.", "At 1 of the 6 sites a carrier lies mainly on the film's atoms beyond the defect's first neighbours at charge +2 and +1, in a trap that the film has anyway or that the defect made.", "At 1 of the 6 sites a carrier lies mainly on the film's atoms beyond the defect's first neighbours at charge +1, in a trap that the film has anyway or that the defect made.", "At 1 of the 6 sites there is no value, as a carrier is spread over the cell at charge +2."]}, {"charges": "+1/0", "above_valence_edge_in_hse06_ev": null, "below_conduction_edge_in_hse06_ev": null, "above_valence_edge_by_site_in_hse06_ev": [null, null, null, null, null, null], "notes_on_hse06": ["At 3 of the 6 sites there is no value, as a carrier is spread over the cell at charge 0.", "At 3 of the 6 sites there is no value, as a carrier is spread over the cell at charge +1 and 0."]}, {"charges": "+3/+1", "above_valence_edge_in_hse06_ev": null, "below_conduction_edge_in_hse06_ev": null, "above_valence_edge_by_site_in_hse06_ev": [2.87, null, null, 2.71, null, null], "above_valence_edge_in_r2scan_ev": null, "notes_on_hse06": ["At 3 of the 6 sites there is no value, as a carrier is spread over the cell at charge +1.", "At 2 of the 6 sites a carrier lies mainly on the film's atoms beyond the defect's first neighbours at charge +1, in a trap that the film has anyway or that the defect made.", "At 1 of the 6 sites it lies above the conduction edge, so charge +1 is at best metastable.", "At 1 of the 6 sites there is no value, as our model of point charges can't reliably place the carriers of charge +1."]}], "vertical_levels": [{"from_charge": "+2", "to_charge": "+3", "above_valence_edge_in_hse06_ev": {"mean": 0.94, "sites": 1}, "below_conduction_edge_in_hse06_ev": {"mean": 1.84, "sites": 1}, "above_valence_edge_by_site_in_hse06_ev": [null, null, null, 0.94, null, null], "notes_on_hse06": ["At 5 of the 6 sites there is no value, as a carrier lay away from the defect, the orbital nearest the gap wasn't the defect's, the changed state wasn't found on it, or a calculation failed. Any mean leaves such sites out."]}], "states_in_hse06": [{"charge": "+3", "sites_where_it_is_the_lowest_of_the_charges_tried_somewhere_in_the_gap": 5, "sites_where_the_lowest_charge_is_unknown_as_one_has_no_energy": 1, "sites_by_unpaired_electrons": {"0": 6}, "bonds_of_the_added_Nb": {"O": {"mean_number": 5.5, "mean_length_angstrom": 2.0}}, "formation_energy_in_r2scan_ev": {"mean": -7.16, "standard_deviation": 0.61, "sites": 6}}, {"charge": "+2", "sites_by_where_its_carriers_lie": {"some spread over the cell": 4, "some trapped elsewhere in the film": 1, "on or beside the defect": 1}, "sites_where_it_is_the_lowest_of_the_charges_tried_somewhere_in_the_gap": 0, "sites_where_the_lowest_charge_is_unknown_as_one_has_no_energy": 1, "sites_by_unpaired_electrons": {"1": 2}, "sites_by_element_with_most_spin": {"In": 1, "Nb": 1}, "the_guests_spin_and_bonds_are_of": "the 1 of these sites with no carrier elsewhere", "spin_on_the_added_Nb_where_the_state_has_unpaired_electrons": {"mean": 0.79, "sites": 1}, "bonds_of_the_added_Nb": {"O": {"mean_number": 5.0, "mean_length_angstrom": 2.09}}, "formation_energy_in_r2scan_ev": {"mean": -4.08, "sites": 1}}, {"charge": "+1", "sites_by_where_its_carriers_lie": {"some trapped elsewhere in the film": 3, "some spread over the cell": 3}, "sites_where_it_is_the_lowest_of_the_charges_tried_somewhere_in_the_gap": 1, "sites_where_the_lowest_charge_is_unknown_as_one_has_no_energy": 1, "sites_by_unpaired_electrons": {"0": 3}, "bonds_of_the_added_Nb": {"O": {"mean_number": 6.0, "mean_length_angstrom": 2.04}}, "formation_energy_in_r2scan_ev": null}, {"charge": "0", "sites_by_where_its_carriers_lie": {"some spread over the cell": 6}, "sites_where_it_is_the_lowest_of_the_charges_tried_somewhere_in_the_gap": 0, "sites_where_the_lowest_charge_is_unknown_as_one_has_no_energy": 1}], "film": {"cells": 6, "atoms_in_a_cell": {"Ga": 15, "In": 15, "O": 60, "Zn": 15}, "atoms_of_all_its_cells_by_number_of_bonds_in_r2scan": {"Ga": {"4": 48, "5": 37, "6": 5}, "In": {"5": 43, "6": 47}, "O": {"2": 1, "3": 147, "4": 210, "5": 2}, "Zn": {"3": 1, "4": 60, "5": 28, "6": 1}}, "density_in_r2scan_rvv10_g_per_cm3": 6.09, "static_dielectric_constant_in_r2scan": 12.78, "electronic_dielectric_constant_in_r2scan": 4.14, "gap_in_hse06_ev": 2.69, "gap_in_r2scan_ev": 1.5, "cells_found_to_trap_one_hole_stably_with_nothing_added_in_hse06": "6 of 6", "level_of_that_hole_above_valence_edge_in_hse06_ev": {"mean": 0.62, "standard_deviation": 0.11, "sites": 6}, "cells_found_to_trap_one_electron_stably_with_nothing_added_in_hse06": "0 of 6"}, "run_times": ["a batch of r²SCAN relaxations in our DFT code, 105 runs (105 atoms): 16 to 870 s each on 16 vCPUs (AMD EPYC, Intel Xeon).", "a batch of r²SCAN single points in our DFT code, 6 runs (105 atoms): 10 to 14 s each on 16 vCPUs (AMD EPYC).", "a batch of HSE06 relaxations in our DFT code, 41 runs (105 atoms): 79 to 3,118 s each on 16 vCPUs (AMD EPYC).", "a batch of HSE06 single points in our DFT code, 7 runs (105 atoms): 35 to 112 s each on 16 vCPUs (AMD EPYC).", "a further HSE06 relaxation in our DFT code, 4 runs (105 atoms): 224 to 1,424 s each on 16 vCPUs (Intel Xeon).", "a further HSE06 relaxation in our DFT code, 2 runs (105 atoms): 303 to 440 s each on 8 vCPUs (Intel Xeon).", "a further r²SCAN relaxation in our DFT code, 2 runs (105 atoms): 111 to 115 s each on 5 vCPUs (Intel Xeon).", "a further r²SCAN relaxation in our DFT code (105 atoms): 85 s on 6 vCPUs (Intel Xeon).", "a further r²SCAN relaxation in our DFT code: 46 s on 16 vCPUs (Intel Xeon)."]}